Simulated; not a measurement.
{"formula": "IrPdSb4", "space_group": "P2_1/c", "property": "orbital make-up of the electronic states", "method": {"name": "r²SCAN, with Löwdin's projections of the states", "program": "our DFT code", "known_error": "In our tests on 61 crystals, our DFT code and VASP agreed within 0.05 eV on a centre and 1 point on a share nine times in ten, but another choice of orbitals often changes a share by 10 to 60% of itself, and typically moves a centre by 0.1 eV, or by 0.3 for an early metal's d and 0.7 for a metal's p."}, "notes": ["Our DFT code projects the states on free atoms' orbitals, made orthogonal by Löwdin's method, and our own script averages over energy, so counts and shares are approximate.", "A shell's centre is the mean energy of the middle 80% of its filled states, over all its element's atoms, and its marks are the means around their 10% and 90% points. Its count includes its share of the bonds, so a formally empty shell has one too.", "Energies are from the Fermi level, and states are counted down to −12 eV, or −17 for Sb 5s and Sb 5p. A shell may have gaps between its marks, so its centre is a mean and needn't be a level. Weight in a distant band can pull a mark far out, and the centre too.", "Densities of states are of both spins, and are converged to about 5%, except beside narrow peaks and in dips. Those at the Fermi level are averaged over about 0.1 eV, so beside a steep edge they take in its tail.", "The rest of the states lies in shells that aren't named, such as most elements' outer s, or in no orbital, as between the atoms. Most metals' empty p shells aren't projected on, so their neighbours' counts and shares take in part of that weight.", "These states are calculated without spin–orbit coupling, which would split Ir 5d and Sb 5p."], "values": {"filled_shells": {"Ir 5d": {"electrons_per_atom": 8.2, "centre_eV": -2.69, "lower_mark_eV": -5.1, "upper_mark_eV": -1.1}, "Pd 4d": {"electrons_per_atom": 9.2, "centre_eV": -3.46, "lower_mark_eV": -4.9, "upper_mark_eV": -2.2}, "Sb 5s": {"electrons_per_atom": 1.7, "centre_eV": -9.17, "lower_mark_eV": -11.3, "upper_mark_eV": -4.0}, "Sb 5p": {"electrons_per_atom": 3.2, "centre_eV": -3.03, "lower_mark_eV": -6.6, "upper_mark_eV": -0.5}}, "states_at_the_fermi_level_per_eV_per_atom": 0.49, "mean_states_per_eV_per_atom_in_ranges_from_the_fermi_level": {"−1.5 to 0 eV": 0.67, "−0.3 to 0 eV": 0.55, "0 to 0.3 eV": 0.39, "0 to 1.5 eV": 0.29}, "shares_at_the_fermi_level_percent": {"Sb 5p": 75, "Ir 5d": 12, "Sb 5s": 4, "Pd 4d": 2, "the rest": 7}, "states_at_the_fermi_level_per_eV_per_atom_of_its_element": {"Ir 5d": 0.35, "Pd 4d": 0.068, "Sb 5s": 0.028, "Sb 5p": 0.55}}, "structure": {"cell": {"a": 6.465, "b": 6.51, "c": 6.498, "beta": 91.98}, "sites": [["Ir", "2a", 0, 0, 0], ["Pd", "2d", 0.5, 0, 0.5], ["Sb", "4e", 0.1165, 0.1284, 0.6338], ["Sb", "4e", 0.3708, 0.6282, 0.6164]], "relaxed_in": "r²SCAN", "starting_structure": "a calculated one from the Alexandria database"}, "ground_state": {"method": "r²SCAN", "program": "our DFT code", "energy_above_hull_meV_per_atom": 69, "magnetic_order": "none"}, "notes_on_the_results": {"notes": ["Within 1.5 eV of the Fermi level the density of states, per eV and atom and averaged over about 0.1 eV, is highest (0.90) at −1.05 eV. Within 1.5 eV of the Fermi level it is lowest (0.085) at +0.65 eV."]}, "run_times": {"this_property": ["Our DFT code, r²SCAN single point with density of states (12 atoms, 6×6×6 k-mesh, 10×10×10 k-mesh for the density of states): 61 s on 16 vCPUs (Intel Xeon)."]}}